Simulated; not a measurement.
{"formula": "BaYPd8B2", "space_group": "P6/mmm", "property": "electric field gradients and quadrupole couplings", "method": {"name": "r²SCAN", "program": "our DFT code", "known_error": "In our tests on 74 crystals, 83 quadrupole couplings of various elements lay typically 10% from the measured ones, and within 25% four times in five, though small ones can be far off."}, "notes": ["The gradients are for atoms at rest. Vzz is the tensor's principal value of largest size. A coupling is the size of eQVzz/h, for the isotope's tabulated quadrupole moment Q (Stone, IAEA, INDC(NDS)-0833, 2021). A site's number counts its element's sites in the structure's order."], "caution": "Some of these results are doubtful; see the notes after them.", "values": {"sites": {"Ba": {"Vzz_1e21_V_per_m2": 7.67, "asymmetry": 0.0, "isotope": "137Ba", "quadrupole_coupling_size_MHz": 43.8, "highest_NQR_line_MHz": 21.9}, "Y": {"Vzz_1e21_V_per_m2": 8.15, "asymmetry": 0.0}, "Pd1": {"Vzz_1e21_V_per_m2": -8.2, "asymmetry": 0.0, "isotope": "105Pd", "quadrupole_coupling_size_MHz": 131, "highest_NQR_line_MHz": 39.3}, "Pd2": {"Vzz_1e21_V_per_m2": -11.0, "asymmetry": 0.69, "isotope": "105Pd", "quadrupole_coupling_size_MHz": 176, "highest_NQR_line_MHz": 48.9}, "B": {"Vzz_1e21_V_per_m2": -0.71, "asymmetry": 0.0, "Vzz_axis": "along c", "isotope": "11B", "quadrupole_coupling_size_MHz": 0.692, "highest_NQR_line_MHz": 0.346}}}, "structure": {"cell": {"a": 5.49, "c": 7.627}, "sites": [["Ba", "1a", 0, 0, 0], ["Y", "1b", 0, 0, 0.5], ["Pd", "2c", "1/3", "2/3", 0], ["Pd", "6i", 0.5, 0, 0.3079], ["B", "2d", "1/3", "2/3", 0.5]], "relaxed_in": "r²SCAN", "starting_structure": "a calculated one, made by putting other elements into a structure from the Materials Project or the Crystallography Open Database and relaxing it with the learned potential PET-OMat"}, "ground_state": {"method": "r²SCAN", "program": "our DFT code", "energy_above_hull_meV_per_atom": 29, "magnetic_order": "none"}, "notes_on_the_results": {"notes": ["By Löwdin's projections, B's p orbital along the axis of Vzz holds 0.94 electrons, and the two across it 0.79 each on average. These counts move charge from anions to cations, so they compare only between sites with like neighbours, and to about 0.03 electron. In our tests an imbalance of under 0.2 electron followed the gradient poorly.", "The gradient at Pd1 and Pd2 is what is left of large parts that cancel. In our repeats of gradients over 0.3 × 10²¹ V/m² that passed our other checks, our DFT code's and VASP's sizes differed by over a quarter at 3 of 36 sites of Pd and 12 of 55 of Pt.", "At Ba, Y, Pd1 and Pd2, a coarser mesh of k-points may change the gradient by up to a quarter, or by 0.04 × 10²¹ V/m² where it is small."]}, "run_times": {"this_property": ["Our DFT code, r²SCAN single point with electric field gradients (12 atoms, 1,296 k-points): 11 s on 16 vCPUs (AMD EPYC).", "Our DFT code, r²SCAN single point with electric field gradients (12 atoms, 567 k-points): 18 s on 4 vCPUs (AMD EPYC).", "Our DFT code, r²SCAN single point (12 atoms, 567 k-points): 19 s on 4 vCPUs (AMD EPYC).", "Together these used 5.4 vCPU-minutes."]}}